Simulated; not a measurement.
{"formula": "RbSn3As3", "space_group": "Pnma", "property": "Bader charges", "method": {"name": "r²SCAN+rVV10, with Bader's analysis of the density", "program": "our DFT code", "known_error": "In our tests on over 100 crystals, our DFT code's and VASP's mean charges of an element differed by 0.01 e in the median, and by about 0.3 e at most, in perchlorates, where our DFT code's match a calculation with all the electrons."}, "notes": ["Sites are numbered by element in the order of the structure's list, and are given only where an element's atoms differ by 0.05 e or more.", "A Bader charge is not an oxidation state: in a salt it's usually smaller, and in an alloy it also counts how the atoms share the space.", "Our own script averages the atoms' charges, and gives any maximum of the density on a bond between two like atoms of a non-metal or metalloid to those atoms.", "The values leave out spin–orbit coupling."], "caution": "The crystal's structure or ground state is in some doubt; see the notes after the results.", "structure": {"cell": {"a": 10.403, "b": 4.109, "c": 19.617}, "sites": [["Rb", "4c", 0.2132, 0.25, 0.0407], ["Sn", "4c", 0.0197, 0.25, 0.6237], ["Sn", "4c", 0.3214, 0.25, 0.3485], ["Sn", "4c", 0.397, 0.25, 0.7411], ["As", "4c", 0.0254, 0.25, 0.877], ["As", "4c", 0.1222, 0.25, 0.4283], ["As", "4c", 0.2641, 0.25, 0.2184]], "relaxed_in": "r²SCAN+rVV10", "starting_structure": "a calculated one from the Materials Project"}, "values": {"mean_charges_e": {"Rb": 0.77, "Sn": 0.54, "As": -0.79}, "charges_of_unlike_sites_e": {"Sn1": 0.37, "Sn2": 0.74, "Sn3": 0.5, "As1": -0.84, "As2": -0.85, "As3": -0.69}, "mean_basin_volumes_Å3": {"Rb": 28.8, "Sn": 27.1, "As": 33.2}}, "ground_state": {"method": "r²SCAN+rVV10", "program": "our DFT code", "energy_above_hull_meV_per_atom": 0, "magnetic_order": "none"}, "notes_on_the_results": {"notes": ["The remaining notes are on the crystal's structure and ground state.", "At its size, the gap in r²SCAN+rVV10 is typically 20 to 40% too narrow, by our tests, and can be under half the real one."]}, "run_times": {"this_property": ["Our DFT code, r²SCAN+rVV10 single point with Bader charges (28 atoms, 48 k-points): 36 s on 16 vCPUs (AMD EPYC)."]}}